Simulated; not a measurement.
{"series": "Capture at the levels of Ga_Si–Sn_Si in silicon", "what_changes": "the charge", "about": "These values are gathered from the members' own records, and the series may have further members that aren't given here. A pair of members is compared in the methods that have both. The methods disagree on it if two put it in opposite orders, each by more than any stated margin, and it's otherwise too close to tell if one is within that margin. Signs are counted likewise. A percentage is null where the mean size is within the margin. Agreement between methods doesn't show that they're right.", "quantities": [{"quantity": "the level above the valence band, in eV", "methods_and_checks": ["DFT, in supercells of 120 to 224 sites, with the screened hybrid HSE06, r²SCAN with 1/ε∞ of exact exchange (DD-r²SCAN), the middle-range hybrid HISS and plain r²SCAN. Each has its own band edges and its own curves, along the line between the two charges' minima. A small v is a vacancy. HSE06's levels passed their lab check, missing 55 measured ones, mostly in Si, Ge and GaN, by 0.13 eV on average (10% of the gap), while HISS's and r²SCAN's failed it. HSE06's differences within a host missed by 0.14 eV, nearly their own mean size, its only three in oxides were about 0.4 eV too shallow, and no gate oxide or silicon nitride was checked."], "members": [{"member": "(+1/0)", "note": "Its own record has further notes. It's outside the gap in HSE06 and HISS.", "HSE06": -0.11, "HISS": -0.07}, {"member": "(0/-1)", "note": "Its own record has further notes.", "HSE06": 0.21, "DD-r²SCAN": 0.21, "HISS": 0.32}], "agreement": {"margin": 0.03, "all methods": {"on_each_member's_sign": {"agree": 2, "disagree": 0}, "on_each_pair's_order": {"agree": 1, "disagree": 0}}, "HISS against HSE06": {"on_each_member's_sign": {"agree": 2, "disagree": 0}, "on_each_pair's_order": {"agree": 1, "disagree": 0}, "mean_difference": 0.075, "mean_absolute_difference_as_percent_of_the_mean_size": 46.9, "mean_absolute_difference_in_changes_between_members_as_percent_of_their_mean_size": 21.9}}}, {"quantity": "the mean of the two charges' relaxation energies, in eV", "methods_and_checks": ["DFT, in supercells of 120 to 224 sites, with the screened hybrid HSE06, r²SCAN with 1/ε∞ of exact exchange (DD-r²SCAN), the middle-range hybrid HISS and plain r²SCAN. Each has its own band edges and its own curves, along the line between the two charges' minima. A small v is a vacancy. These missed their lab check: 20 in HSE06, mostly in GaN, were too large by 0.17 eV on average (53% of their mean), as an offset and not a factor, though changes within a host were good to 28%."], "members": [{"member": "(+1/0)", "note": "Its own record has further notes.", "HSE06": 0.06, "HISS": 0.12}, {"member": "(0/-1)", "note": "Its own record has further notes. HSE06's and DD-r²SCAN's rest on an extended curve.", "HSE06": 0.13, "DD-r²SCAN": 0.11, "HISS": 0.17}], "agreement": {"margin": 0.03, "all methods": {"on_each_member's_sign": {"agree": 2, "disagree": 0}, "on_each_pair's_order": {"agree": 1, "disagree": 0}}, "HISS against HSE06": {"on_each_member's_sign": {"agree": 2, "disagree": 0}, "on_each_pair's_order": {"agree": 1, "disagree": 0}, "mean_difference": 0.05, "mean_absolute_difference_as_percent_of_the_mean_size": 52.6, "mean_absolute_difference_in_changes_between_members_as_percent_of_their_mean_size": 28.6}}}]}